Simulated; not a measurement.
{"material": "amorphous SiO₂/largely crystalline HfO₂ with an oxide layer of 75% Pb and 25% V", "family": "dipole layers between amorphous silica and largely crystalline hafnia", "design": {"dopant": "Pb", "codopant": "V", "share": 25}, "added_cations_1e14_per_cm2": {"Pb": 5.44, "V": 1.81}, "method": "Learned potentials made this structure. NEP89 quenched the two films, and PET-MAD relaxed them, and then, with every mass set to 25 u, melted the middle of the stack at 5000 K, held it at 3200 K for 4.5 ps, cooled it to 1400 K in 9 ps and then to 100 K, and relaxed it. r²SCAN at 500 eV (PAW, Γ point, dipole correction) then relaxed it for up to 12 steps, towards 0.12 eV/Å. Atoms tagged 0 stayed where the potentials put them, and those tagged 2 moved as one body. The undoped stacks' and crystalline oxides' values were calculated beforehand in the DFT code, with the same PAW files. A threshold shift is the vacuum step of a blank, which is the same stack with a layer of HfO₂, less this stack's.", "check_against_measurements": "This method missed its check: for six elements, differences between mean shifts were 0.32 V off, where 0.25 was allowed and predicting no change gives 0.44. That supports a large change's direction, and not its size. The other quantities are unchecked. No measured shift was compared for Pb. No measured shift was compared for V.", "limits": "There is no silicon channel, gate metal or fixed charge, and the layer was put at the interface by hand. The potentials have no explicit long-range electrostatics. PET-MAD's energies favour large dipoles more than r²SCAN's do, so it probably exaggerates differences between layers. The slab's free faces can set its gap. The melt's height is fixed by an assumed volume for each oxide, which the added thickness mostly repeats.", "note": "This is one small glass. Its step scatters from glass to glass by 0.6 to 1.2 V, depending on the layer, so only the mean of many is a prediction. A state's shares are as the DFT code divides it among the atoms, and another division would give other shares.", "zero_of_the_shifts": "The blank only adds HfO₂ to HfO₂, which should shift nothing, yet its vacuum step lies 0.26 ± 0.05 V from that of the stack with no layer, for an unknown cause. So the zero of these shifts is unsure by about that much, and those from the blank were mostly more negative than the measured ones.", "threshold_shift_of_all_cells_V": {"mean": -0.784, "standard_error": 0.07, "cells": 127, "mean_from_the_stack_with_no_layer": -0.523}, "r2SCAN": {"vacuum_step_hafnia_less_silica_eV": -1.407, "slab_gap_eV": 3.439, "highest_filled_state_shares": {"O": 0.91, "Si": 0.03, "Hf": 0.0, "V": 0.0, "Pb": 0.05}, "lowest_empty_state_shares": {"O": 0.28, "Si": 0.0, "Hf": 0.04, "V": 0.64, "Pb": 0.04}, "threshold_shift_V": -0.201, "largest_force_left_eV_per_angstrom": 0.435, "dopants": {"Pb": {"effective_coordination_number": 3.81, "oxygen_bond_angstrom": 2.366, "share_of_its_oxygens_on_Si": 0.33, "share_of_its_oxygens_on_Hf": 0.52}, "V": {"effective_coordination_number": 3.86, "oxygen_bond_angstrom": 1.712, "share_of_its_oxygens_on_Si": 0.0, "share_of_its_oxygens_on_Hf": 0.5}}, "Si_O_Si_bridges": 43, "oxygens_on_one_Si": 10, "O_O_bonds": 0}, "structure_from_the_learned_potentials": {"cell_angstrom": [10.5, 10.5, 30.0], "elements": "O O O Si O Si O Si O O O Si Si O Si O Si O O Si O O O Si Si O O O Si Si O Si O Si O Si O Si O Si O O Si O Si O O O O Si O O O O O O O O O O Si O Si O Si O O O O O Si O Hf Hf O Hf O O O O O O Hf O Hf Hf O Hf O Hf O O O O O Hf Hf Hf O O Hf O Hf O O O O Hf Hf O O O Hf O O O Hf O O Hf O O O Hf O O O O O O Hf O Hf O O O Hf O O Hf O O Hf O O O O V O O O O Pb Pb Pb O O O Pb O V Pb Pb", "tags": "1110100110100011111010010000001110010101011001001011010100111100100011102221121221221211112211121112121211212121221211222122212121112122121212211111111111111111111", "positions_angstrom": [[2.598, 5.873, 10.168], [3.12, 1.475, 11.854], [4.582, 0.239, 10.006], [3.048, 6.274, 8.658], [5.843, 5.828, 10.034], [3.704, 4.766, 6.192], [3.866, 1.414, 7.703], [3.399, 0.068, 11.083], [2.15, 7.481, 16.451], [5.513, 8.206, 5.578], [2.634, 3.499, 18.626], [8.765, 9.824, 6.51], [5.03, 0.634, 8.52], [2.208, 0.648, 5.754], [3.589, 2.779, 17.471], [3.763, 9.454, 12.214], [5.626, 7.2, 9.183], [8.204, 2.126, 12.736], [8.503, 1.621, 10.079], [8.962, 6.721, 6.702], [4.172, 6.803, 12.095], [8.94, 5.704, 7.981], [10.147, 10.12, 5.666], [2.888, 5.843, 11.774], [7.987, 1.631, 8.497], [7.657, 6.452, 5.731], [0.04, 3.918, 9.139], [5.44, 9.821, 7.628], [5.764, 9.775, 6.021], [8.961, 4.293, 8.778], [0.279, 2.29, 17.879], [7.067, 8.276, 11.393], [0.612, 1.352, 9.252], [3.611, 1.467, 6.102], [2.461, 5.691, 5.59], [4.539, 8.18, 12.875], [8.666, 0.412, 7.7], [9.236, 1.767, 11.554], [1.766, 6.825, 7.836], [0.881, 10.263, 9.288], [6.324, 6.992, 7.775], [8.135, 4.49, 10.154], [3.46, 2.984, 11.216], [6.371, 1.542, 8.57], [6.106, 6.777, 6.17], [10.074, 0.416, 11.975], [8.414, 3.063, 7.848], [5.112, 5.533, 5.766], [2.128, 9.989, 10.285], [1.471, 6.856, 6.227], [6.195, 8.426, 10.05], [10.182, 9.359, 9.886], [4.819, 0.511, 5.426], [3.66, 1.286, 18.215], [8.879, 8.308, 7.107], [5.024, 2.995, 10.922], [3.632, 4.993, 7.813], [3.628, 3.132, 5.78], [1.711, 6.472, 12.67], [10.499, 2.815, 11.401], [9.685, 9.449, 11.43], [6.142, 8.336, 12.718], [1.202, 9.896, 6.172], [1.726, 8.403, 5.693], [7.087, 5.406, 10.997], [1.096, 9.805, 7.777], [4.09, 7.516, 8.856], [7.354, 10.024, 5.694], [8.069, 9.494, 11.45], [2.373, 3.099, 10.014], [0.796, 2.788, 9.971], [10.402, 6.494, 5.96], [4.145, 9.286, 24.14], [9.401, 9.281, 24.152], [5.291, 0.533, 24.574], [3.172, 9.408, 20.507], [7.02, 0.292, 20.689], [0.365, 2.281, 22.756], [7.046, 2.25, 18.738], [5.617, 5.785, 22.755], [5.287, 4.036, 24.569], [4.119, 7.566, 20.639], [4.141, 5.782, 24.14], [8.147, 2.281, 22.569], [3.448, 9.05, 17.219], [1.482, 0.533, 23.038], [7.041, 5.817, 18.788], [2.839, 5.905, 20.428], [2.133, 9.092, 18.72], [0.418, 8.077, 19.329], [0.368, 9.283, 22.757], [8.142, 5.785, 22.568], [7.051, 8.355, 15.758], [7.009, 4.154, 20.901], [1.895, 4.012, 20.903], [1.477, 7.532, 23.034], [1.244, 1.368, 16.363], [2.933, 2.183, 20.435], [9.422, 7.352, 20.461], [2.851, 0.538, 24.513], [5.996, 4.008, 19.029], [0.044, 7.527, 24.567], [5.557, 7.341, 19.208], [5.287, 7.533, 24.571], [0.447, 5.028, 16.678], [1.756, 0.564, 20.862], [8.105, 0.533, 24.531], [8.175, 9.104, 20.433], [4.142, 2.282, 24.142], [7.272, 8.731, 18.6], [2.89, 5.779, 22.551], [0.071, 1.507, 14.884], [1.478, 4.031, 23.035], [2.896, 9.294, 22.552], [4.538, 5.482, 19.43], [5.622, 9.286, 22.76], [8.254, 5.697, 20.435], [6.882, 7.473, 20.892], [2.848, 4.034, 24.508], [9.399, 2.279, 24.152], [0.362, 5.78, 22.752], [8.574, 10.477, 16.533], [8.102, 7.534, 24.525], [6.733, 4.034, 23.051], [0.044, 4.03, 24.57], [10.117, 7.592, 17.518], [2.895, 2.281, 22.551], [4.984, 3.54, 17.296], [2.848, 7.535, 24.503], [4.772, 7.465, 17.298], [5.572, 0.85, 19.23], [2.293, 10.194, 16.08], [9.396, 5.779, 24.151], [4.829, 2.742, 20.033], [8.101, 4.032, 24.525], [8.151, 9.291, 22.57], [0.694, 4.194, 18.475], [0.048, 0.53, 24.572], [4.668, 9.36, 18.992], [6.737, 0.534, 23.055], [3.131, 4.275, 12.198], [5.621, 2.283, 22.761], [6.732, 7.534, 23.052], [1.661, 7.686, 20.951], [1.439, 6.1, 18.992], [4.282, 0.545, 20.815], [4.158, 8.097, 14.439], [0.603, 6.754, 16.414], [5.88, 0.027, 17.11], [10.498, 7.083, 14.867], [2.711, 2.652, 16.127], [9.588, 4.42, 19.643], [10.021, 6.066, 12.777], [8.881, 2.024, 20.131], [8.53, 1.929, 15.22], [9.832, 9.75, 19.626], [7.871, 6.856, 11.301], [10.245, 8.29, 12.374], [1.551, 8.678, 13.925], [6.783, 4.826, 12.438], [7.259, 9.516, 16.947], [5.641, 6.643, 15.429], [6.003, 2.872, 12.907]]}, "structure_after_r2SCAN": {"cell_angstrom": [10.5, 10.5, 30.0], "elements": "O O O Si O Si O Si O O O Si Si O Si O Si O O Si O O O Si Si O O O Si Si O Si O Si O Si O Si O Si O O Si O Si O O O O Si O O O O O O O O O O Si O Si O Si O O O O O Si O Hf Hf O Hf O O O O O O Hf O Hf Hf O Hf O Hf O O O O O Hf Hf Hf O O Hf O Hf O O O O Hf Hf O O O Hf O O O Hf O O Hf O O O Hf O O O O O O Hf O Hf O O O Hf O O Hf O O Hf O O O O V O O O O Pb Pb Pb O O O Pb O V Pb Pb", "tags": "1110100110100011111010010000001110010101011001001011010100111100100011102221121221221211112211121112121211212121221211222122212121112122121212211111111111111111111", "positions_angstrom": [[2.649, 5.882, 10.181], [3.121, 1.478, 11.826], [4.557, 0.193, 9.994], [3.048, 6.274, 8.658], [5.798, 5.792, 10.021], [3.704, 4.766, 6.192], [3.866, 1.414, 7.703], [3.374, 0.049, 11.085], [2.159, 6.985, 15.888], [5.513, 8.206, 5.578], [2.965, 2.646, 18.125], [8.765, 9.824, 6.51], [5.03, 0.634, 8.52], [2.208, 0.648, 5.754], [4.044, 2.186, 16.918], [3.698, 9.461, 12.26], [5.62, 7.179, 9.182], [8.269, 1.993, 12.719], [8.513, 1.607, 10.066], [8.962, 6.721, 6.702], [4.216, 6.816, 12.2], [8.94, 5.704, 7.981], [10.147, 10.12, 5.666], [2.968, 5.83, 11.778], [7.987, 1.631, 8.497], [7.657, 6.452, 5.731], [0.04, 3.918, 9.139], [5.44, 9.821, 7.628], [5.764, 9.775, 6.021], [8.961, 4.293, 8.778], [0.477, 1.834, 17.514], [7.024, 8.262, 11.426], [0.628, 1.345, 9.234], [3.611, 1.467, 6.102], [2.461, 5.691, 5.59], [4.527, 8.241, 12.945], [8.666, 0.412, 7.7], [9.287, 1.683, 11.517], [1.766, 6.825, 7.836], [0.872, 10.251, 9.28], [6.324, 6.992, 7.775], [8.123, 4.503, 10.148], [3.503, 2.962, 11.157], [6.371, 1.542, 8.57], [6.106, 6.777, 6.17], [10.119, 0.317, 11.871], [8.414, 3.063, 7.848], [5.112, 5.533, 5.766], [2.098, 9.966, 10.298], [1.471, 6.856, 6.227], [6.187, 8.392, 10.06], [10.156, 9.32, 9.79], [4.819, 0.511, 5.426], [4.44, 0.651, 17.415], [8.879, 8.308, 7.107], [5.053, 2.901, 10.806], [3.632, 4.993, 7.813], [3.628, 3.132, 5.78], [1.743, 6.372, 12.649], [10.526, 2.762, 11.392], [9.683, 9.356, 11.337], [6.108, 8.485, 12.736], [1.202, 9.896, 6.172], [1.726, 8.403, 5.693], [7.016, 5.345, 11.008], [1.096, 9.805, 7.777], [4.09, 7.516, 8.856], [7.354, 10.024, 5.694], [8.074, 9.445, 11.416], [2.376, 3.12, 9.999], [0.809, 2.776, 9.953], [10.402, 6.494, 5.96], [4.532, 8.816, 23.71], [9.789, 8.811, 23.722], [5.679, 0.063, 24.144], [3.577, 8.908, 20.06], [7.439, -0.197, 20.289], [0.752, 1.811, 22.325], [7.403, 1.746, 18.258], [6.004, 5.315, 22.325], [5.675, 3.566, 24.139], [4.529, 7.097, 20.22], [4.528, 5.313, 23.709], [8.535, 1.812, 22.139], [4.007, 8.875, 16.679], [1.87, 0.063, 22.607], [7.405, 5.338, 18.361], [3.234, 5.469, 20.019], [2.606, 8.601, 18.294], [0.853, 7.634, 18.835], [0.755, 8.813, 22.326], [8.53, 5.315, 22.138], [7.264, 7.124, 15.432], [7.38, 3.676, 20.453], [2.276, 3.55, 20.424], [1.865, 7.062, 22.603], [1.5, 1.054, 15.974], [3.28, 1.706, 20.064], [9.841, 6.888, 20.021], [3.239, 0.068, 24.082], [6.372, 3.541, 18.59], [0.432, 7.058, 24.137], [5.915, 6.865, 18.76], [5.674, 7.064, 24.14], [0.82, 4.432, 16.307], [2.126, 0.099, 20.42], [8.493, 0.064, 24.1], [8.573, 8.592, 19.948], [4.529, 1.813, 23.712], [7.611, 8.213, 18.108], [3.278, 5.31, 22.12], [0.216, 1.007, 14.596], [1.866, 3.561, 22.604], [3.284, 8.824, 22.122], [4.914, 4.96, 19.052], [6.01, 8.816, 22.33], [8.632, 5.252, 20.003], [7.272, 6.997, 20.46], [3.235, 3.564, 24.078], [9.787, 1.809, 23.721], [0.75, 5.31, 22.321], [8.714, 9.501, 15.631], [8.489, 7.064, 24.095], [7.12, 3.564, 22.621], [0.432, 3.56, 24.139], [10.303, 6.936, 17.255], [3.282, 1.811, 22.121], [5.316, 3.168, 16.839], [3.236, 7.065, 24.072], [4.834, 6.99, 17.028], [5.977, 0.381, 18.94], [2.41, 9.828, 15.925], [9.784, 5.309, 23.72], [5.174, 2.227, 19.532], [8.489, 3.562, 24.095], [8.539, 8.821, 22.139], [1.107, 3.701, 18.129], [0.436, 0.06, 24.142], [5.161, 8.956, 18.621], [7.124, 0.064, 22.624], [3.272, 4.261, 12.154], [6.009, 1.814, 22.331], [7.119, 7.064, 22.622], [2.054, 7.23, 20.511], [1.888, 5.58, 18.558], [4.627, 0.103, 20.429], [4.226, 8.114, 14.525], [0.702, 6.178, 15.999], [6.049, -1.055, 16.161], [10.338, 6.575, 14.585], [3.119, 2.166, 15.595], [9.984, 3.948, 19.271], [10.072, 5.858, 12.432], [9.298, 1.56, 19.643], [8.643, 1.261, 15.03], [10.209, 9.271, 19.124], [7.739, 6.798, 11.409], [10.211, 8.131, 12.203], [1.324, 8.462, 13.916], [6.692, 4.67, 12.407], [7.491, 8.547, 16.289], [5.297, 5.984, 15.096], [6.032, 2.643, 12.797]]}, "run_times": ["melt and quench of 2 cells with the learned potential PET-MAD, 64 runs (163 atoms): 3,244 to 5,828 s each on 4 vCPUs (AMD EPYC, Intel Xeon).", "r²SCAN relaxation, 127 runs (163 atoms): 108 to 819 s each on 16 vCPUs (AMD EPYC, Intel Xeon).", "HSE06 single point, 4 runs (163 atoms): 756 to 891 s each on 16 vCPUs (AMD EPYC)."]}